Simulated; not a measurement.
{"formula": "CrPSe3S", "space_group": "C2/m", "property": "lattice thermal conductivity", "of": {"temperature_K": 600}, "method": {"name": "the phonons' Boltzmann equation with three-phonon, four-phonon and isotope scattering but none by spins, and wave-like tunnelling between branches, on forces from r²SCAN+rVV10", "program": "The DFT code, phono3py 4.13 and FourPhonon 1.3, with our own scripts for the force constants", "known_error": "In our test of r²SCAN+rVV10 near 300 K on 14 crystals of layers or chains, and none of molecules, it was typically a factor of 1.4 from the measured value, and mostly too high. None of those was a metal or a magnet, or held hydrogen."}, "notes": ["Se and S are ordered here on sites with like surroundings, over which a real sample may mix them at random. The conductivity is the ordered model's. Scattering by disorder is left out, so the disordered alloy's may be several times lower, above all where it mixes unlike masses.", "The conductivity is a mean over directions, for the perfect lattice as it is at 0 K, whether or not that survives to this temperature.", "The force constants were fitted to the forces in 58 randomly displaced supercells, with Born charges found by perturbation theory with PBEsol+U, on the crystal as relaxed in that, with a U of 2.8 eV on Cr.", "Across weak bonds the value is the least sure: in three layered crystals, other random supercells moved it by 11 to 24%, and the ratio of the best direction to the worst by up to 37%.", "The forces are those of the antiferromagnetic state that was calculated, at 0 K. Heat that the spins carry is left out, and so is their scattering of phonons. That scattering would lower the lattice's part, above all where the spins are disordered. In our test at 300 K, MnF₂, MnO and MnTe, and NiO and Fe₂O₃ with a U, came out at 0.7 to 1.4 times their measured conductivities, but Cr₂O₃ at 3.4 times.", "The strongest bonds set the cubic forces' share, which says little of a loosely held atom.", "The carriers' medians are weighted by the heat that each mode carries, and that of the free path needn't be the product of the other two. These medians follow whichever modes still carry the heat, so more scattering can raise them.", "The carriers' speed along a direction is only its part that way, and the figures that name no direction are of the mean.", "Branches are counted from the lowest at each wavevector.", "The phonons' mesh has 810 wavevectors, and a listed mode's share of the heat is that of all its equivalent wavevectors together. The modes nearest Γ also stand for the longer waves that the mesh misses, so their shares, and those of the lowest frequencies, depend on the mesh. The four-phonon rates are sampled at random, so the lifetime and share of a mode that is scattered mostly that way can be far off.", "Tunnelling between branches is in the conductivity, and is left out of the shares of the heat and of the medians.", "An element's sites are numbered in the order in which the structure lists them.", "The heat capacity and the diffusivity too are the vibrations' alone.", "Wavevectors q are in the reciprocal axes of the conventional cell.", "The remaining notes are on the crystal's structure and ground state.", "Without a U, the gap in r²SCAN+rVV10 of a compound with moments on an open d shell can be several times too narrow.", "r²SCAN+rVV10 can choose the wrong magnetic order, or give one to a crystal that really has none."], "values": {"conductivity_W_per_m_K": 2.0, "conductivity_by_axis_W_per_m_K": {"a": 3.3, "b": 2.2, "c": 0.58}, "isotopically_pure_conductivity_W_per_m_K": 2.0, "conductivity_in_100_nm_grains_W_per_m_K": 1.5, "conductivity_by_axis_within_one_100_nm_grain_W_per_m_K": {"a": 2.4, "b": 1.6, "c": 0.39}, "frequency_below_which_heat_is_carried_in_100_nm_grains_cm-1": {"50%": 41, "90%": 131}, "percent_of_heat_by_the_lowest_three_branches_in_100_nm_grains": 67, "lattice_thermal_diffusivity_mm2_per_s": 1.2, "isochoric_heat_capacity_MJ_per_m3_K": 1.75, "heat_carriers": {"median_free_path_nm": 28, "median_speed_km_per_s": 2.0, "median_lifetime_ps": 12, "percent_of_heat_capacity_that_carries_half_the_heat": 0.88}, "heat_carriers_along_the_best_direction": {"median_speed_km_per_s": 1.9, "median_lifetime_ps": 12, "percent_of_heat_capacity_that_carries_half_the_heat": 0.56}, "heat_carriers_along_the_worst_direction": {"median_speed_km_per_s": 1.3, "median_lifetime_ps": 20, "percent_of_heat_capacity_that_carries_half_the_heat": 0.13}, "frequency_below_which_heat_is_carried_cm-1": {"50%": 37, "90%": 119}, "percent_of_heat_by_frequency_cm-1": {"0 to 20": 13, "20 to 40": 48, "40 to 60": 17, "60 to 80": 4, "80 to 100": 6, "100 to 120": 3, "120 to 140": 4, "140 to 160": 3, "over 160": 3}, "percent_of_heat_by_branch": {"1": 23, "2": 26, "3": 26, "4": 4, "5": 1, "6": 2, "7 to 36": 18}, "modes_that_carry_the_most_heat": [{"branch": 3, "at": "q = (1/5, 0, 0)", "equivalent_wavevectors": 2, "frequency_cm-1": 29, "speed_km_per_s": 4.8, "lifetime_ps": 46, "percent_of_heat": 4.3}, {"branch": 3, "at": "q = (0, 1/9, 0)", "equivalent_wavevectors": 2, "frequency_cm-1": 21, "speed_km_per_s": 4.0, "lifetime_ps": 55, "percent_of_heat": 2.9}, {"branch": 3, "at": "q = (1/5, 1/9, 0)", "equivalent_wavevectors": 4, "frequency_cm-1": 37, "speed_km_per_s": 4.5, "lifetime_ps": 20, "percent_of_heat": 2.5}, {"branch": 3, "at": "q = (0, 1/9, 1/9)", "equivalent_wavevectors": 4, "frequency_cm-1": 22, "speed_km_per_s": 3.5, "lifetime_ps": 27, "percent_of_heat": 2.1}, {"branch": 2, "at": "q = (0, 1/9, 0)", "equivalent_wavevectors": 2, "frequency_cm-1": 16, "speed_km_per_s": 3.1, "lifetime_ps": 66, "percent_of_heat": 2.1}, {"branch": 2, "at": "q = (1/5, 1/9, 0)", "equivalent_wavevectors": 4, "frequency_cm-1": 20, "speed_km_per_s": 2.6, "lifetime_ps": 38, "percent_of_heat": 1.7}, {"branch": 3, "at": "q = (1/5, 0, −1/9)", "equivalent_wavevectors": 2, "frequency_cm-1": 31, "speed_km_per_s": 4.4, "lifetime_ps": 26, "percent_of_heat": 1.7}, {"branch": 3, "at": "q = (0, 0, 1/9)", "equivalent_wavevectors": 2, "frequency_cm-1": 14, "speed_km_per_s": 2.5, "lifetime_ps": 65, "percent_of_heat": 1.6}], "heat_capacity_weighted_anharmonic_linewidth_percent_of_frequency": 2.4, "cubic_forces_at_classical_thermal_displacements_percent_of_harmonic": 24, "four_phonon_percent_of_heat_carrying_phonons_scattering": 16, "tunnelling_percent_of_conductivity": 6}, "structure": {"cell": {"a": 11.434, "b": 7.463, "c": 6.455, "beta": 90.91}, "sites": [["Cr", "4g", 0, 0.2415, 0], ["P", "4i", 0.2004, 0, 0.8383], ["Se", "4i", 0.3976, 0, 0.8061], ["Se", "8j", 0.1334, 0.2438, 0.6947], ["S", "4i", 0.1249, 0, 0.1314]], "relaxed_in": "r²SCAN+rVV10", "starting_structure": "a calculated one from the Open Quantum Materials Database"}, "ground_state": {"method": "r²SCAN+rVV10", "program": "dft", "energy_above_hull_meV_per_atom": 12, "magnetic_order": "antiferromagnetic"}, "notes_on_the_results": {"notes": ["The conductivity would be 22% higher without four-phonon scattering, and 3% lower in the relaxation-time approximation.", "Our own correction for the longest sound waves, which phono3py's mesh samples poorly, gives 11% of the conductivity.", "The grains' walls are taken to scatter every phonon. The conductivity in grains includes 0.13 W/(m K) of tunnelling, which was calculated again with the walls' scattering added to the modes' widths. The values by axis within one grain include tunnelling.", "Tunnelling isn't calculated again for the mean values without four-phonon scattering and with one isotope of each element, but is held at 0.13 W/(m K).", "By the fitted force constants, the lowest optical mode at Γ is 45 cm⁻¹, with 94% of its kinetic energy on Se (90% on Se2); and the lowest mode of the waves that double the cell, at q = (0, 0, 1/2), is 21 cm⁻¹, moving the atoms mostly along b, with 70% of its kinetic energy on Se (51% on Se2 and 19% on Se1) and 14% on Cr. Under 40 cm⁻¹ the fit can be off by tens of cm⁻¹, and can hide a weak instability. A mode can be low because its atoms are heavy, so these shares needn't show which atom is held most loosely.", "A separate calculation of its harmonic spectrum, by frozen waves, found no imaginary mode at its own wavevectors."]}, "run_times": {"this_property": ["Drawing of randomly displaced supercells: 1 s on 4 vCPUs (AMD EPYC).", "r²SCAN+rVV10 single point, 62 runs (spin-polarised): from 42 s (72 atoms, 6 k-points) to 2.9 min (120 atoms, 6 k-points) on 16 vCPUs, summing to 82 min.", "PBEsol+U single point (24 atoms, 18 k-points, spin-polarised): 20 s on 4 vCPUs (AMD EPYC).", "PBEsol+U single point (24 atoms, 128 k-points, spin-polarised): 25 s on 16 vCPUs (AMD EPYC).", "PBEsol+U relaxation, 2 runs (24 atoms, spin-polarised): 22 s (75 k-points, 2 steps) and 27 s (36 k-points, 8 steps) on 16 vCPUs (AMD EPYC).", "PBEsol+U single point with band energies, 2 runs (24 atoms, 75 k-points, spin-polarised): 23 s (bands at 18 k-points) and 58 s (bands at 104 k-points) on 16 vCPUs (AMD EPYC).", "PBEsol+U DFPT permittivity and Born charges with their ground state (24 atoms, 75 k-points, further k-points of its own for the field's response, spin-polarised): 14 min on 16 vCPUs (AMD EPYC).", "phono3py and FourPhonon, phonon Boltzmann transport with three-phonon scattering and randomly sampled four-phonon processes, after a fit of force constants to given forces (12 atoms, 810 three-phonon q-points): 6.6 min on 16 vCPUs (AMD EPYC).", "Together these used 28 vCPU-hours."]}}